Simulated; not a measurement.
{"formula": "Au4Ge2Bi3", "space_group": "P-1", "property": "relaxed structure and formation energy", "method": {"name": "r²SCAN", "program": "dft", "known_error": "On compounds other than oxides and halides in our tests, it missed measured formation enthalpies by 0.06 eV per atom and volumes by 1.6% on average. Its competing phases and elements may have used any of our builds. Put on one zero, their energies agreed within 0.13 meV per atom in nine of ten, but about one magnetic run in fifty ended in another state."}, "notes": ["The values with spin–orbit coupling rest on a further run, with no atom moved. All the others leave it out. In our tests on four compounds of Pb, formation energies lay 0.12 eV per atom below measured enthalpies on average without the coupling, and 0.03 below with it.", "The hull is built from a list of measured and predicted phases of these elements, in the same method. Most of those were relaxed by a learned potential and then loosely by DFT, which in a few left the potential's cell as it was.", "In our tests the cohesive energies of 22 transition metals missed by 0.4 eV per atom on average, and a compound carries its elements' errors in proportion.", "Without spin–orbit coupling, which lowers free atoms of Tl, Pb, Bi and Po, the cohesive energy is too high.", "The states at the Fermi level are averaged over about 0.1 eV.", "A label such as Au1 counts that element's sites, in the structure's order.", "The crystal's structure is within 0.1 Å of space group C2/m.", "The formation energy is relative to fcc Au, diamond Ge and rhombohedral Bi.", "Our list of phases has no other structure of this formula, so none was compared."], "structure": {"cell": {"a": 4.118, "b": 6.553, "c": 8.698, "alpha": 111.07, "beta": 90.2, "gamma": 108.35}, "sites": [["Au", "2i", 0.0754, 0.1485, 0.385], ["Au", "2i", 0.3083, 0.6172, 0.9262], ["Ge", "2i", 0.2954, 0.5917, 0.6247], ["Bi", "1a", 0, 0, 0], ["Bi", "2i", 0.3933, 0.7868, 0.2768]], "relaxed_in": "r²SCAN", "before_relaxation": {"source": "a calculated one from the Alexandria database", "space_group": "P-1", "cell": {"a": 4.133, "b": 6.579, "c": 8.813, "alpha": 110.92, "beta": 90.36, "gamma": 108.13}, "sites": [["Au", "2i", 0.0701, 0.1489, 0.3915], ["Au", "2i", 0.3076, 0.6154, 0.9308], ["Ge", "2i", 0.3041, 0.5988, 0.6322], ["Bi", "1a", 0, 0, 0], ["Bi", "2i", 0.3833, 0.7798, 0.2826]]}}, "values": {"formation_energy_eV_per_atom": 0.069, "energy_above_hull_meV_per_atom": 77, "cohesive_energy_eV_per_atom": 3.08, "band_gap_eV": 0.0, "states_at_fermi_level_per_eV_per_atom": 0.38, "unenhanced_sommerfeld_coefficient_mJ_per_K2_per_mol_of_atoms": 0.9, "density_g_per_cm3": 12.57, "volume_Å3_per_atom": 22.9, "magnetic_order": "none", "formation_energy_with_spin_orbit_eV_per_atom": 0.091, "band_gap_with_spin_orbit_eV": 0.0, "states_at_fermi_level_with_spin_orbit_per_eV_per_atom": 0.42, "dimensions_of_bonding": 3, "is_polar": false, "nearest_neighbours_Å": {"Au–Ge": 2.57, "Au–Bi": 2.82}, "neighbours": {"Au1": "3 Ge (2 at 2.64 and 1 at 2.75 Å), 5 Bi at 2.93 to 3.50 Å and 1 Au at 3.20 Å", "Au2": "1 Ge at 2.57 Å, 5 Bi at 2.82 to 3.22 Å and 2 Au at 3.07 Å", "Ge": "4 Au (1 at 2.57, 2 at 2.64 and 1 at 2.75 Å) and 2 Ge at 2.88 and 2.90 Å", "Bi1": "6 Au (2 at 3.02, 2 at 3.03 and 2 at 3.12 Å) [octahedron, angles 83 to 97°]", "Bi2": "7 Au at 2.82 to 3.50 Å and 2 Ge at 3.47 Å"}, "shortest_distances_of_other_pairs_Å": {"Bi–Bi": 3.77}, "lowest_mixture_of_other_formulas": [{"formula": "AuBi", "space_group": "P6_3/mmc", "share_of_atoms": 0.667, "formation_energy_eV_per_atom": -0.012, "structure_is_from": "Alexandria"}, {"formula": "Ge", "share_of_atoms": 0.222}, {"formula": "Au", "share_of_atoms": 0.111}], "energy_above_that_mixture_meV_per_atom": 77}, "notes_on_the_results": {"notes": ["DFT reaches this structure both by itself and after a learned potential has taken the relaxation's first steps. No distortion of lower symmetry was looked for, except any that an order of spins or orbitals brings, so the crystal may be unstable against one.", "No lower state came from starting with parallel spins."]}, "run_times": {"relaxation_and_ground_state": ["The learned potential PET-MAD, first guess at the structure, which DFT may not use (9 atoms): 14 s on 4 vCPUs (AMD EPYC).", "r²SCAN single point, 2 runs (9 atoms, spin-polarised): 18 s (48 k-points) and 22 s (60 k-points) on 4 vCPUs (AMD EPYC).", "r²SCAN single point, 3 runs (9 atoms, 180 k-points, light settings): from 9 s to 15 s (spin-polarised) on 16 vCPUs (AMD EPYC), summing to 36 s.", "r²SCAN relaxation, 4 runs (9 atoms): from 13 s (80 k-points, 6 steps) to 63 s (192 k-points, 18 steps) on 16 vCPUs (AMD EPYC), summing to 2.4 min.", "r²SCAN single point with band energies (9 atoms, 240 k-points, bands at 594 k-points): 26 s on 16 vCPUs (AMD EPYC).", "r²SCAN single point with density of states (9 atoms, 105 k-points, 840-point k-mesh for the density of states): 17 s on 16 vCPUs (AMD EPYC).", "r²SCAN+SOC single point with density of states (9 atoms, 105 k-points, 840-point k-mesh for the density of states): 82 s on 16 vCPUs (AMD EPYC).", "Together these used 84 vCPU-minutes."]}}